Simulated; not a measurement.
{"formula": "BaCuSeF", "space_group": "P4/nmm", "property": "band gap under pressure", "method": {"name": "r²SCAN, from cells of slightly less and more volume with the shape and atoms relaxed, at 0 K", "program": "dft", "known_error": "In our tests of r²SCAN on nine mostly stiff crystals without moments, the gap's dE/d ln V was on average 1.0 eV from the measured one and its dE/dP 7 meV per GPa, though a soft crystal's error per GPa can be many times that."}, "notes": ["The remaining notes are on the crystal's structure and ground state.", "r²SCAN puts Cu's and Ag's filled d levels too high, so such a compound's gap is typically 0.6 to 1.1 eV too narrow, and can close."], "caution": "Some of these results are doubtful; see the notes after them.", "structure": {"origin_choice": 2, "cell": {"a": 4.221, "c": 9.17}, "sites": [["Ba", "2c", 0.25, 0.25, 0.3288], ["Cu", "2a", 0.75, 0.25, 0], ["Se", "2c", 0.25, 0.25, 0.8483], ["F", "2b", 0.75, 0.25, 0.5]], "relaxed_in": "r²SCAN", "starting_structure": "a calculated one from the Materials Project"}, "values": {"gap_slope_with_pressure_meV_per_GPa": -8.3, "gap_slope_with_log_volume_eV": 0.5, "least_direct_gap_slope_with_log_volume_eV": 0.5, "hydrostatic_bulk_modulus_GPa": 59.9}, "ground_state": {"method": "r²SCAN", "program": "dft", "energy_above_hull_meV_per_atom": 0, "band_gap_eV": 1.73, "magnetic_order": "none"}, "notes_on_the_results": {"notes": ["With 2% less and more volume (steps of 0.02 in ln V), and the shape and atoms relaxed, the pressure changes by +1.26 and −1.14 GPa, which is a bulk modulus of 59.9 GPa. Each 1% of volume changes a by 0.29% and c by 0.42%.", "The r²SCAN gap changes by −11 meV when squeezed and by +9 meV when stretched, so dE/d ln V is 0.50 eV and dE/dP is −8.3 meV per GPa.", "The gap stays direct, so the least direct gap has nearly the same slope.", "Its elastic constants didn't settle whether the structure is mechanically stable, and these results are for it with its symmetry kept.", "A slope of under 1 eV in the volume is within the method's error, so even its sign is unsure."]}, "run_times": {"this_property": ["r²SCAN relaxation in a fixed cell, 5 runs (8 atoms, 256 k-points): from 10 s (1 step) to 27 s (3 steps) on 4 vCPUs (AMD EPYC), summing to 1.8 min.", "r²SCAN single point with band energies, 3 runs (8 atoms, 64 k-points): from 8 s to 10 s (both of those: bands at 24 k-points) on 4 vCPUs (AMD EPYC), summing to 26 s.", "Together these used 8.8 vCPU-minutes."]}}